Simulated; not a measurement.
{"formula": "Ti3NbIn2C2", "space_group": "P3m1", "property": "optical response and colour of a metal", "method": {"name": "r²SCAN", "program": "dft", "known_error": "In our tests on 21 metals, its reflectance near 633 nm missed the measured one by 4 percentage points in the median, but by 19 to 28 in copper, TiN and AuAl₂, and in an earlier test by 38 in VN."}, "notes": ["The spectrum is that of independent particles, without local fields or spin–orbit coupling. The free electrons' damping isn't calculated, but taken as 0.1 eV. The transitions between bands are smeared by 0.1 eV, and their lifetimes, which would smooth peaks and dips, are left out.", "A reflectance is a flat surface's at normal incidence, and the colour is that of its mirror reflection in daylight. They and ε are means over polarisations. The film is free-standing and has that mean ε, and the sunlight is AM1.5G. The sphere is far smaller than the wavelength, and a value for a range is a mean over photon energy.", "The lowest plasmon is taken as the first energy at which ε₁ rises through zero with an ε₂ under 2, or under 5 if that zero is sharp. The strongest peak of energy loss can lie far higher. Over 8 eV ε₁ often grazes zero, so the plasmon can be many eV wide, and another zero could have counted. Its energy hasn't been tested against measurement."], "values": {"unscreened_plasma_energy_of_free_electrons_eV": 2.82, "least_unscreened_plasma_energy_over_polarisations_eV": 1.66, "polarisation_of_plasmon_and_onset": "across c", "lowest_plasmon_eV": 15.76, "interband_onset_eV": null, "reflectance_percent": {"450 nm": 49, "550 nm": 50, "633 nm": 49, "650 nm": 49}, "permittivity_at_633_nm": {"ε1": 7.2, "ε2": 20}, "interband_ε2": {"0.5 eV": 40, "0.75 eV": 43, "1 eV": 33, "1.25 eV": 24, "1.5 eV": 24, "2 eV": 20, "3 eV": 15, "5 eV": 13}, "colour_CIELAB": {"L*": 76, "a*": 0, "b*": 1, "C*": 1}, "sunlight_absorbed_by_an_opaque_piece_percent": 48, "daylight_through_a_10_nm_film_percent": 23, "width_of_hyperbolic_range_eV": 0.0, "absorption_of_a_small_sphere_in_water_um2_per_um3": {"400 to 700 nm": 13, "700 to 1350 nm": 4.9}, "mean_interband_ε2_from_800_to_2500_nm": 32}, "structure": {"cell": {"a": 3.13, "c": 14.293}, "sites": [["Ti", "1a", 0, 0, 0], ["Ti", "1a", 0, 0, 0.3391], ["Ti", "1b", "1/3", "2/3", 0.495], ["Nb", "1b", "1/3", "2/3", 0.8351], ["In", "1a", 0, 0, 0.6635], ["In", "1b", "1/3", "2/3", 0.1699], ["C", "1c", "2/3", "1/3", 0.4169], ["C", "1c", "2/3", "1/3", 0.9236]], "relaxed_in": "r²SCAN", "starting_structure": "a calculated one, made by putting other elements into a structure from the Materials Project or the Crystallography Open Database and relaxing it with the learned potential PET-OMat"}, "ground_state": {"method": "r²SCAN", "program": "dft", "energy_above_hull_meV_per_atom": 0, "magnetic_order": "none"}, "notes_on_the_results": {"notes": ["The free electrons' plasma energy is 2.82 eV (3.2 across c and 1.7 along c). The plasmon is given for light polarised across c, where the crystal conducts best. That polarisation's ε₁ first rises through zero at 0.45 eV, but with an ε₂ of 51 that is too damped to count as a plasmon. The lowest zero that is sharp, or has little loss, is the plasmon at 15.76 eV.", "Up to 8 eV, the mean ε₂ of the transitions between bands has local peaks of 42 at 0.7 eV and 15 at 4.5 eV. For light polarised across c, the ε₂ of the transitions between bands is already over 1 at 0.3 eV, the lowest energy that is looked at, so no onset is given. A clear window, in which it stays under 1 just above the plasmon, is looked for only where the plasmon lies under 5 eV.", "At 633 nm, depending on the polarisation, it reflects 52% across c and 44% along c, a contrast of 7 points by the unrounded values.", "The absorption of a small sphere of it in water has no strong, clear peak between 0.5 and 5 eV, but rises to 42 μm² per μm³ by 5 eV. The sphere's plasmon needs ε₁ near −3.5 and a small ε₂.", "From 4.27 eV to 4.95 eV, ε₁ is negative for one polarisation and positive for another, and that is the widest of several such stretches. But to count as hyperbolic it has to be larger in size than ε₂ in both, and no such range is 0.05 eV wide. Within that stretch it comes nearest at 4.71 eV, where ε is −3.0 + 14i across c and 3.6 + 17i along c."]}, "run_times": {"this_property": ["r²SCAN single point with independent-particle optics (8 atoms, 576 k-points, 58 empty bands): 42 min on 4 vCPUs (AMD EPYC)."]}}